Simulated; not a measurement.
{"what": "Modifying a surface, as before an etch: added N, on bare Rh(100)", "coverage": "1 N atom in the cell, which is 0.9 per nm², or 1/16 for each (1×1) cell of the unreconstructed face", "series": "The coverage changes, through 1, 4, 8, 12 and 16 in the cell.", "method": "Plane-wave PAW DFT in our DFT code, with a smooth cutoff centred on 570 eV, a Γ-centred 3×3 mesh, a dipole correction, and Gaussian smearing of 0.2 eV, extrapolated to zero. Slabs and gases were relaxed in r²SCAN+rVV10. RPBE and rev-vdW-DF2 are single points on the r²SCAN+rVV10 structures and lattice, and of those only rev-vdW-DF2 has dispersion. The cell keeps the untreated lattice, so a modified layer can be strained. Energies have no zero-point, thermal or spin–orbit terms, and none is a barrier. Each slab's energy had a search for lower electronic states, spin-polarised ones included. Each gas is the lowest of a few shapes, in each functional's own lowest spin, which needn't be the measured ground state.", "starting_surface": "Rh₈₀, over 114.8 Å². The slab was cut from the bulk crystal, with 5 atomic layers. The lowest 2 are held at the bulk's places.", "search": "Basin hopping with short anneals, on the learned potentials PET-MAD-XS and PET-MAD-S (1.6), which have no spin, tried 6,239 structures, with the added atoms on the surface, in its bonds and beneath it. The lowest structures with other added elements were also tried here, first on a learned potential. The surface's own atoms could move, but none was added or lost. A structure didn't count if a molecule had come off, if two like added atoms had bonded, if one lay among the held atoms, or if it stood over 6 Å above the starting top. DFT calculated 5 of them and relaxed 2, with PET-MAD-S choosing the optimiser's steps. DFT ranked them without spin, apart from the few that had a search for lower states. The lowest in this cell needn't be the real surface's form, nor one that it can reach.", "known_errors": "This kind's check against measurements passed for structures, and missed for energies and levels. In r²SCAN+rVV10, 25 bond lengths of adatoms on metals, Si and Ge were off by a mean 1.3% (0.03 Å), and the commonest site was right in all 30 layers, though for I on Ni(100) the lowest structure was a rebuilt one, and not the measured overlayer. It overbound H, O, Cl and I on metals by a mean 12% of the bond to the free atom (0.41 eV in 14 cases, against a mark of 8%), and by 28% in the four with a halogen. On those 14, rev-vdW-DF2 erred by 12% and RPBE by 5%. They take the lowest calculated coverage, which can be below the measured one. In r²SCAN+rVV10, eight changes of a work function, ionisation energy or electron affinity were off by a mean 38% (0.51 eV, against a mark of 25%), and 11 of 12 measured signs were right. The largest error was 87% (2.6 eV), for O on diamond, where the search found a rebuilt layer that the real surface needn't have. Against nine measured enthalpies of reactions among main-group gases, the bare electronic energies were off by a mean 2% (0.16 eV) in r²SCAN+rVV10, 8% in RPBE, 5% in rev-vdW-DF2 and 2% in HSE06. Against four of tungsten's fluorides, which also lack spin–orbit coupling, r²SCAN+rVV10 overbound by a mean 7% (0.9 eV). Removal energies haven't been checked against measurements, and aren't etch rates. They can jump by several eV between coverages, with how well the hole heals. Of about 1,600 whose remaining atoms another calculation also reached, a fifth were over 10% lower with the rest in its lowest known form. RPBE's removal energies can be far below the others'. In one test each on Si, TiN and HfO₂, relaxing the slabs in RPBE at its own volume raised them by 1, 5 and 19% (up to 0.65 eV), which closed under a fifth of that difference. A second search, twice as hard and from another seed, ended over 0.05 eV a cell above or below the first in 3 of 78 plain overlayers, and in 33 of 76 rebuilt layers. Those 33 differed by a median 3% of the mean reaction energy (0.04 eV), and four by over 10%. On the same structures and one k-point, VASP differed from our DFT code by a mean 0.7% in both 173 reaction energies (0.01 eV) and 100 removal energies (0.03 eV).", "doubts": ["Some of these results are doubtful; see the notes after them."], "lowest_structure_in_r²SCAN+rVV10": "The added atoms lie on the surface, and break none of its back bonds.", "reaction_energies_eV (negative is downhill)": [{"reaction": "1/2 N₂(g) → N(surface)", "mean_from_the_starting_surface": {"r²SCAN+rVV10": -0.71, "RPBE": -0.14, "rev-vdW-DF2": -0.59}, "methods_on_its_sign": "they agree"}, {"reaction": "N(g) → N(surface)", "mean_from_the_starting_surface": {"r²SCAN+rVV10": -5.5, "RPBE": -5.19, "rev-vdW-DF2": -5.75}, "methods_on_its_sign": "they agree"}, {"reaction": "NH₃(g) → N(surface) + 3/2 H₂(g)", "mean_from_the_starting_surface": {"r²SCAN+rVV10": 0.29, "RPBE": 0.67, "rev-vdW-DF2": 0.25}, "methods_on_its_sign": "they agree"}], "taking_off_an_atom": {"about": "The energy to take one atom of the surface into the gas, alone or with ligands from within 5 Å. PET-MAD-S ranked up to 12 unlike atoms that have enough within that reach, mostly with only their own and the nearest others, and DFT relaxed what the easiest of those left behind. That had no further search, so each value is an upper bound on its reaction's energy in this cell. A lone atom was taken from a modified site. Bonds and moves are net changes, since a like atom can drop into the hole. Only these products were tried.", "from_this_surface": [{"leaves_as": "Rh(g)", "its_unpaired_electrons_in_r²SCAN+rVV10": 3, "energy_eV": {"r²SCAN+rVV10": 6.37, "RPBE": 5.33, "rev-vdW-DF2": 6.68}, "methods_on_the_sign": "they agree", "bonds_cut": {"Rh–Rh": 8, "Rh–N": 1}, "atoms_tried": 1, "largest_move_of_the_rest_Å": 0.24, "doubts": ["Some of these results are doubtful; see the notes after them."], "notes_on_the_results": {"doubts": ["In r²SCAN+rVV10 the program warned of: unconfirmed nonmagnetic state."]}}], "from_the_starting_surface": [{"leaves_as": "Rh(g)", "its_unpaired_electrons_in_r²SCAN+rVV10": 3, "energy_eV": {"r²SCAN+rVV10": 6.48, "RPBE": 5.55, "rev-vdW-DF2": 6.83}, "methods_on_the_sign": "they agree", "bonds_cut": {"Rh–Rh": 8}, "atoms_tried": 1, "largest_move_of_the_rest_Å": 0.04, "doubts": ["Some of these results are doubtful; see the notes after them."], "notes_on_the_results": {"doubts": ["In r²SCAN+rVV10 the program warned of: unconfirmed nonmagnetic state."]}}]}, "the_modified_layer": {"about": "All in r²SCAN+rVV10, as means over each group. For the surface's own atoms, two numbers are the values before and after the modification. Bonds are judged by distance. A back bond joins two of the starting surface's atoms, other than H and terminal groups, and counts as broken once it's 25% longer or another atom has gone into it. ICOHP (more negative for a stronger covalent bond, and not a bond energy) and the bond order ICOBI come from our DFT code's own, still provisional projection, and compare only between bonds of the same elements. Bader's charges are left out where their basins are in doubt. Löwdin's depend on the projection, and show only trends.", "added_atoms": [{"atoms": "1 N, bonded to 4 Rh", "height_over_those_Å": 0.69, "Bader_charge_e": -0.83, "Löwdin_charge_e": -0.66, "N–Rh": {"length_Å": 2.01, "ICOHP_eV": -3.62, "ICOBI": 0.56}}], "lowest_and_highest_added_atom_over_the_starting_top_Å": [0.77, 0.77], "mean_distance_to_the_nearest_like_added_atom_Å": {"N": 10.71}, "the_surface's_atoms": [{"atoms": "4 Rh, bonded to 1 N of the added atoms", "rise_Å": 0.08, "Bader_charge_e": [-0.04, 0.17], "change_of_Löwdin_charge_e": 0.17, "back_bonds_an_atom": {"before": 8.0, "kept": 8.0}, "kept_back_bonds": {"to": "Rh", "length_Å": [2.65, 2.684], "ICOHP_eV": [-1.33, -1.12], "ICOBI": [0.267, 0.231]}}], "broken_back_bonds_in_the_cell": 0}, "levels_eV": {"work_function_before_and_after": {"r²SCAN+rVV10": [5.2, 5.25], "RPBE": [4.92, 4.97], "rev-vdW-DF2": [5.38, 5.42]}, "its_change": {"r²SCAN+rVV10": 0.05, "RPBE": 0.04, "rev-vdW-DF2": 0.04}}, "other_structures": {"others_that_r²SCAN+rVV10_relaxed_to_within_0.01_to_0.2_eV_a_cell": 0, "some_with_other_sites_or_bonds (which needn't be the next lowest)": [{"r²SCAN+rVV10_energy_above_this_one_eV_a_cell": 0.5, "added_atoms": "1 N bonded to 3 Rh. Broken bonds of the surface's own: 8. New ones: 2."}]}, "structure": {"about": "Relaxed in r²SCAN+rVV10, in Cartesian Å, and without its 32 deepest atoms.", "cell": [[10.714, 0.0, 0.0], [0.0, 10.714, 0.0], [0.0, 0.0, 27.0]], "added": ["N 8.04 5.36 10.28"], "others": ["Rh 6.70 6.69 9.59", "Rh 9.37 6.69 9.59", "Rh 6.70 4.02 9.59", "Rh 9.37 4.02 9.59", "Rh 1.34 9.37 9.51", "Rh 1.34 1.34 9.51", "Rh 4.02 9.37 9.51", "Rh 4.02 1.34 9.51", "Rh 9.38 9.37 9.51", "Rh 9.38 1.34 9.51", "Rh 1.34 6.70 9.51", "Rh 1.34 4.02 9.51", "Rh 4.02 4.02 9.51", "Rh 6.70 9.37 9.51", "Rh 6.70 1.34 9.51", "Rh 4.02 6.70 9.51", "Rh 5.37 2.69 7.71", "Rh 10.70 8.03 7.71", "Rh 5.37 8.03 7.71", "Rh 10.70 2.69 7.71", "Rh 8.04 0.00 7.70", "Rh 2.68 5.36 7.70", "Rh 2.68 10.71 7.70", "Rh 5.35 10.71 7.70", "Rh 0.00 0.00 7.70", "Rh 2.68 8.04 7.70", "Rh 2.68 2.68 7.70", "Rh 5.34 5.36 7.69", "Rh 8.04 8.05 7.69", "Rh 8.04 2.66 7.69", "Rh 0.02 5.36 7.69", "Rh 8.04 5.36 7.63", "Rh 6.69 4.02 5.79", "Rh 6.69 6.70 5.79", "Rh 9.38 6.70 5.79", "Rh 9.38 4.02 5.79", "Rh 4.02 6.70 5.79", "Rh 6.69 9.38 5.79", "Rh 6.69 1.34 5.79", "Rh 9.38 9.38 5.79", "Rh 1.34 4.01 5.79", "Rh 1.34 6.70 5.79", "Rh 4.02 4.01 5.79", "Rh 9.38 1.34 5.79", "Rh 1.34 1.34 5.78", "Rh 4.01 9.38 5.78", "Rh 4.01 1.34 5.78", "Rh 1.34 9.38 5.78"]}, "notes_on_the_results": {"doubts": ["In r²SCAN+rVV10 the program warned of: unconfirmed nonmagnetic state.", "Of the starting surface: In r²SCAN+rVV10 the program warned of: unconfirmed nonmagnetic state."]}, "run_times": ["r²SCAN+rVV10 relaxation of the starting surface in our DFT code, with other functionals' single points (80 atoms): 3,024 s on 16 vCPUs (AMD EPYC).", "r²SCAN+rVV10 relaxations of a gas in our DFT code, with other functionals' single points, 5 runs (1 to 4 atoms): 29 to 394 s each on 8 vCPUs (AMD EPYC, Intel Xeon).", "relaxations with the treatment undone, on the learned potential PET-MAD-S (1.6): 23 s on 32 vCPUs (AMD EPYC).", "r²SCAN+rVV10 relaxations of the surfaces that products leave behind, in our DFT code, with other functionals' single points, 2 runs (79 to 80 atoms): 1,570 to 2,275 s each on 32 vCPUs (AMD EPYC).", "basin hopping on the learned potentials PET-MAD-XS and PET-MAD-S (1.6), 2 runs (81 atoms): 744 to 1,116 s each on 16 vCPUs (AMD EPYC, Intel Xeon).", "r²SCAN+rVV10 relaxations of a coverage's candidates in our DFT code, with other functionals' single points (81 atoms): 4,047 s on 32 vCPUs (AMD EPYC).", "relaxations with a learned potential, and not DFT (81 atoms): 1 s on one shared H100."]}